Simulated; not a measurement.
{"series": "Permittivity and gap: perovskite BaZrO₃ with 1 M for Zr and 1 Nb for Zr in 8 formula units, in the lowest arrangement found, stress-free", "what_changes": "M", "about": "These values are gathered from the members' own records, and the series may have further members that aren't given here. A pair of members is compared in the methods that have both. The methods disagree on it if two put it in opposite orders, each by more than any stated margin, and it's otherwise too close to tell if one is within that margin. Signs are counted likewise. A percentage is null where the mean size is within the margin. Agreement between methods doesn't show that they're right.", "quantities": [{"quantity": "1000 over the mean static permittivity", "methods_and_checks": ["DFT in VASP at 0 K, in small ordered cells, from structures that the learned potential PET-MAD proposed. Each functional has its own relaxations. A ferroelectric cell's permittivity is that of one frozen domain. So a dopant or strain that makes it more polar can lower it here, and yet raise it at room temperature, by bringing the Curie point nearer. No such permittivity has a check against measurements. Of the checks against measurements that bear on such cells, r²SCAN+rVV10 passed 2 and missed 1, as the members' records say. It missed the check of changes with doping and alloying. A doped cell is one arrangement in one shape of cell, either of which can decide the sign of a change."], "members": [{"member": "Al", "note": "Its own record lists a doubt.", "r²SCAN+rVV10": 15.0, "PBEsol": 10.9, "LDA": 13.9}, {"member": "Ga", "note": "As the cell repeats, its added Nb and Ga atoms form endless rows of sites under 4 Å apart. By formal charges, its ions' shifts give a polarisation in µC/cm² of 1.3 in r²SCAN+rVV10, 0 in PBEsol and 0 in the LDA. Its own record lists a doubt.", "r²SCAN+rVV10": 14.2, "PBEsol": 12.6, "LDA": 18.0}, {"member": "In", "note": "As the cell repeats, its added Nb and In atoms form endless rows of sites under 4 Å apart. Its own record lists a doubt.", "r²SCAN+rVV10": 16.1, "PBEsol": 13.9, "LDA": 18.2}, {"member": "Sc", "note": "As the cell repeats, its added Nb and Sc atoms form endless rows of sites under 4 Å apart. Its own record lists a doubt.", "r²SCAN+rVV10": 16.0, "PBEsol": 14.0, "LDA": 17.3}, {"member": "Y", "note": "As the cell repeats, its added Nb and Y atoms form endless rows of sites under 4 Å apart.", "r²SCAN+rVV10": 10.6, "PBEsol": 8.7, "LDA": 14.1}], "agreement": {"margin": 0.4, "all methods": {"on_each_member's_sign": {"agree": 5, "disagree": 0}, "on_each_pair's_order": {"agree": 5, "disagree": 2, "too_close_to_tell": 3}}, "PBEsol against r²SCAN+rVV10": {"on_each_member's_sign": {"agree": 5, "disagree": 0}, "on_each_pair's_order": {"agree": 8, "disagree": 1, "too_close_to_tell": 1}, "mean_difference": -2.36, "mean_absolute_difference_as_percent_of_the_mean_size": 16.4, "mean_absolute_difference_in_changes_between_members_as_percent_of_their_mean_size": 41.4}, "LDA against r²SCAN+rVV10": {"on_each_member's_sign": {"agree": 5, "disagree": 0}, "on_each_pair's_order": {"agree": 5, "disagree": 2, "too_close_to_tell": 3}, "mean_difference": 1.92, "mean_absolute_difference_as_percent_of_the_mean_size": 16.4, "mean_absolute_difference_in_changes_between_members_as_percent_of_their_mean_size": 93.7}}}, {"quantity": "the permittivity between fields of ±1 MV/cm along the most polarisable axis", "methods_and_checks": ["DFT in VASP at 0 K, in small ordered cells, from structures that the learned potential PET-MAD proposed. Each functional has its own relaxations. For such cells it has no check against measurements. A doped cell is one arrangement in one shape of cell, either of which can decide the sign of a change."], "members": [{"member": "Al", "note": "Its own record lists a doubt.", "r²SCAN+rVV10": 61.0, "PBEsol": 77.7, "LDA": 66.8}, {"member": "Ga", "note": "As the cell repeats, its added Nb and Ga atoms form endless rows of sites under 4 Å apart. The field switches it in r²SCAN+rVV10. Its own record lists a doubt.", "r²SCAN+rVV10": 78.9, "PBEsol": 76.5, "LDA": 60.3}, {"member": "In", "note": "As the cell repeats, its added Nb and In atoms form endless rows of sites under 4 Å apart. Its own record lists a doubt.", "r²SCAN+rVV10": 64.2, "PBEsol": 74.9, "LDA": 58.9}, {"member": "Sc", "note": "As the cell repeats, its added Nb and Sc atoms form endless rows of sites under 4 Å apart. Its own record lists a doubt.", "r²SCAN+rVV10": 64.7, "PBEsol": 73.9, "LDA": 60.5}, {"member": "Y", "note": "As the cell repeats, its added Nb and Y atoms form endless rows of sites under 4 Å apart.", "r²SCAN+rVV10": 79.6, "PBEsol": 92.0, "LDA": 73.4}], "agreement": {"margin": 2.2, "all methods": {"on_each_member's_sign": {"agree": 5, "disagree": 0}, "on_each_pair's_order": {"agree": 3, "disagree": 3, "too_close_to_tell": 4}}, "PBEsol against r²SCAN+rVV10": {"on_each_member's_sign": {"agree": 5, "disagree": 0}, "on_each_pair's_order": {"agree": 4, "disagree": 2, "too_close_to_tell": 4}, "mean_difference": 9.32, "mean_absolute_difference_as_percent_of_the_mean_size": 14.8, "mean_absolute_difference_in_changes_between_members_as_percent_of_their_mean_size": 79.8}, "LDA against r²SCAN+rVV10": {"on_each_member's_sign": {"agree": 5, "disagree": 0}, "on_each_pair's_order": {"agree": 3, "disagree": 3, "too_close_to_tell": 4}, "mean_difference": -5.7, "mean_absolute_difference_as_percent_of_the_mean_size": 11.5, "mean_absolute_difference_in_changes_between_members_as_percent_of_their_mean_size": 97.9}}}, {"quantity": "the gap, in eV", "methods_and_checks": ["DFT in VASP at 0 K, in small ordered cells, from structures that the learned potential PET-MAD proposed. Each functional has its own relaxations, but for the hybrids and any G₀W₀, which are on the r²SCAN+rVV10 structures. Of the checks against measurements that bear on such cells, HSE06 passed 1 and missed none, as the members' records say. A doped cell is one arrangement in one shape of cell, either of which can decide the sign of a change."], "members": [{"member": "Al", "note": "Its own record lists a doubt.", "r²SCAN+rVV10": 2.98, "PBEsol": 2.56, "LDA": 2.57, "HSE06": 3.98, "dielectric-dependent hybrid": 4.3}, {"member": "Ga", "note": "As the cell repeats, its added Nb and Ga atoms form endless rows of sites under 4 Å apart. Its own record lists a doubt.", "r²SCAN+rVV10": 3.04, "PBEsol": 2.62, "LDA": 2.64, "HSE06": 4.06, "dielectric-dependent hybrid": 4.36}, {"member": "In", "note": "As the cell repeats, its added Nb and In atoms form endless rows of sites under 4 Å apart. Its own record lists a doubt.", "r²SCAN+rVV10": 2.95, "PBEsol": 2.52, "LDA": 2.46, "HSE06": 3.97, "dielectric-dependent hybrid": 4.28}, {"member": "Sc", "note": "As the cell repeats, its added Nb and Sc atoms form endless rows of sites under 4 Å apart. Its own record lists a doubt.", "r²SCAN+rVV10": 3.0, "PBEsol": 2.58, "LDA": 2.6, "HSE06": 4.0, "dielectric-dependent hybrid": 4.3}, {"member": "Y", "note": "As the cell repeats, its added Nb and Y atoms form endless rows of sites under 4 Å apart.", "r²SCAN+rVV10": 3.06, "PBEsol": 2.6, "LDA": 2.57, "HSE06": 4.1, "dielectric-dependent hybrid": 4.42}], "agreement": {"margin": 0.02, "all methods": {"on_each_member's_sign": {"agree": 5, "disagree": 0}, "on_each_pair's_order": {"agree": 4, "disagree": 2, "too_close_to_tell": 4}}, "PBEsol against r²SCAN+rVV10": {"on_each_member's_sign": {"agree": 5, "disagree": 0}, "on_each_pair's_order": {"agree": 7, "disagree": 0, "too_close_to_tell": 3}, "mean_difference": -0.43, "mean_absolute_difference_as_percent_of_the_mean_size": 14.3, "mean_absolute_difference_in_changes_between_members_as_percent_of_their_mean_size": 32.1}, "LDA against r²SCAN+rVV10": {"on_each_member's_sign": {"agree": 5, "disagree": 0}, "on_each_pair's_order": {"agree": 6, "disagree": 1, "too_close_to_tell": 3}, "mean_difference": -0.438, "mean_absolute_difference_as_percent_of_the_mean_size": 14.6, "mean_absolute_difference_in_changes_between_members_as_percent_of_their_mean_size": 96.4}, "HSE06 against r²SCAN+rVV10": {"on_each_member's_sign": {"agree": 5, "disagree": 0}, "on_each_pair's_order": {"agree": 7, "disagree": 0, "too_close_to_tell": 3}, "mean_difference": 1.02, "mean_absolute_difference_as_percent_of_the_mean_size": 33.8, "mean_absolute_difference_in_changes_between_members_as_percent_of_their_mean_size": 35.7}, "dielectric-dependent hybrid against r²SCAN+rVV10": {"on_each_member's_sign": {"agree": 5, "disagree": 0}, "on_each_pair's_order": {"agree": 6, "disagree": 0, "too_close_to_tell": 4}, "mean_difference": 1.33, "mean_absolute_difference_as_percent_of_the_mean_size": 44.1, "mean_absolute_difference_in_changes_between_members_as_percent_of_their_mean_size": 46.4}}}]}